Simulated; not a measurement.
{"formula": "Y5Mo2O12", "space_group": "C2", "property": "thermal expansion", "method": {"name": "harmonic phonons by finite displacements in r²SCAN+U", "program": "Our DFT code for the forces and phonopy 4.13 for the interpolation, with our own scripts for the force constants and sums", "known_error": "In our tests of r²SCAN, 11 of 136 crystals with a measured structure had an imaginary mode, and in 7 crystals whose lowest mode was at 20i to 73i cm⁻¹, VASP's lay within 9 cm⁻¹ of it."}, "notes": ["Wavevectors q are in the reciprocal axes of the conventional cell.", "The remaining notes are on the crystal's structure and ground state.", "The gap in r²SCAN+U may be too narrow, but a U on Mo or W can also open a gap in a crystal that is really a metal.", "r²SCAN+U can choose the wrong magnetic order, or give one to a crystal that really has none.", "With a U, an order of the d orbitals can distort a crystal far more than it really does."], "caution": "Some of these results are doubtful; see the notes after them.", "values": {"mean_linear_expansion_at_300_K_1e-6_per_K": null}, "structure": {"cell": {"a": 12.268, "b": 5.753, "c": 7.484, "beta": 107.96}, "sites": [["Y", "2a", 0, 0, 0], ["Y", "4c", 0.1864, 0.5042, 0.3231], ["Y", "4c", 0.1949, 0.4998, 0.861], ["Mo", "2b", 0, 0.2381, 0.5], ["Mo", "2b", 0, 0.7938, 0.5], ["O", "4c", 0.0003, 0.0137, 0.2972], ["O", "4c", 0.0004, 0.5124, 0.6831], ["O", "4c", 0.1535, 0.7502, 0.0728], ["O", "4c", 0.1562, 0.2539, 0.0774], ["O", "4c", 0.1589, 0.7503, 0.5816], ["O", "4c", 0.1684, 0.2654, 0.5835]], "relaxed_in": "r²SCAN+U (U = 2.7 eV on Mo)", "starting_structure": "a measured one from the Crystallography Open Database"}, "ground_state": {"method": "r²SCAN+U", "program": "our DFT code", "energy_above_hull_meV_per_atom": 0, "magnetic_order": "ferromagnetic"}, "notes_on_the_results": {"notes": ["No expansion was calculated, since the quasi-harmonic approximation needs every phonon to be real.", "There are imaginary modes at 6 of the 6 wavevectors that were calculated. The lowest calculated mode is 237i cm⁻¹ at q = (1/2, 1/2, 0). It has 53% of its kinetic energy on O and 44% on Mo. O moves furthest. So the crystal would distort at 0 K, unless zero-point motion prevents it. Heat can make such a structure stable, which harmonic phonons can't show.", "Its d or f orbitals are ordered, and how its modes split depends on which of their states the search found.", "The remaining notes are on the crystal's structure and ground state.", "The crystal's relaxation began in space group C2/m with 19 atoms in the primitive cell, and didn't keep that symmetry."]}, "run_times": {"this_property": ["Our DFT code, r²SCAN+U single point, 265 runs (spin-polarised): from 22 s (19 atoms, 120 k-points) to 3.4 min (38 atoms, 60 k-points) on 16 vCPUs, summing to 5.6 h.", "Our DFT code, PBEsol+U single point, 5 runs (19 atoms, spin-polarised): from 12 s (30 k-points, light settings) to 64 s (180 k-points) on 4 vCPUs, summing to 2.1 min.", "Our DFT code, PBEsol+U search for the lowest filling of the orbitals, 2 runs (19 atoms, spin-polarised, light settings): 12 s (15 k-points) and 52 s (12 k-points) on 4 vCPUs (Intel Xeon).", "Our DFT code, PBEsol+U relaxation (19 atoms, 36 k-points, spin-polarised, 7 steps): 46 s on 4 vCPUs (Intel Xeon Platinum 8488C).", "Our DFT code, PBEsol+U single point with band energies, 3 runs (19 atoms, 180 k-points, spin-polarised): from 42 s (bands at 22 k-points) to 79 s (bands at 107 k-points) on 4 vCPUs (AMD EPYC), summing to 3.0 min.", "Our DFT code, PBEsol+U DFPT permittivity and Born charges with their ground state (19 atoms, 120 k-points, 240-point k-mesh for the field's response in a reduced basis, spin-polarised): 8.2 min on 16 vCPUs (AMD EPYC).", "phonopy, phonon spectrum and thermal properties from given force constants (19 atoms): 24 s on 4 vCPUs (Intel Xeon).", "phonopy, phonon density of states from given force constants (19 atoms): 4 s on 4 vCPUs (AMD EPYC).", "Together these used 93 vCPU-hours."]}}